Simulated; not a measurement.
{"formula": "Sr2Ca6Mn8O23", "space_group": "Pmm2", "property": "plasma frequency and Fermi velocity", "method": {"name": "r²SCAN+U (U = 1.7 eV on Mn)", "program": "The DFT code and BoltzTraP2 26.3.1", "known_error": "In our tests on 28 metals, its plasma frequencies missed the measured ones by 13% in the median and were mostly too high, most of all in the magnets Fe and FeSn, at 1.7 and 2.6 times the measured."}, "notes": ["BoltzTraP2 interpolated the bands from 144 irreducible k-points. The sums over the Fermi surface are at 300 K, without spin–orbit coupling. The plasma frequency is Drude's, unscreened. All electrons are taken to have one mean free path λ, which isn't calculated. Correlations that make electrons heavier are left out.", "These figures depend on the U, and this method can leave a real Mott insulator metallic.", "These are the figures of the magnetic order that is given, and can change much with that order.", "The remaining notes are on the crystal's structure and ground state.", "A non-collinear magnetic order, of which none was calculated, may be lower.", "r²SCAN+U can choose the wrong magnetic order, or give one to a crystal that really has none."], "caution": "The crystal's structure or ground state is in some doubt; see the notes after the results.", "values": {"plasma_frequency_eV": 2.04, "rms_fermi_velocity_1e5_m_per_s": 4.91, "resistivity_times_mean_free_path_1e-16_ohm_m2": 63.6, "lowest_plasma_frequency_eV": 1.02, "highest_plasma_frequency_eV": 3.22, "resistivity_times_mean_free_path_along_best_axis_1e-16_ohm_m2": 27.5, "resistivity_times_mean_free_path_along_worst_axis_1e-16_ohm_m2": 191, "spin_polarisation_of_current_percent": 100}, "structure": {"cell": {"a": 7.487, "b": 7.668, "c": 7.448}, "sites": [["Sr", "2g", 0, 0.244, 0.0001], ["Ca", "2g", 0, 0.243, 0.4871], ["Ca", "2h", 0.5, 0.2438, 0.4842], ["Ca", "2h", 0.5, 0.2469, 0.002], ["Mn", "2e", 0.2502, 0, 0.7418], ["Mn", "2e", 0.2531, 0, 0.2461], ["Mn", "2f", 0.2496, 0.5, 0.2488], ["Mn", "2f", 0.263, 0.5, 0.7361], ["O", "1a", 0, 0, 0.286], ["O", "1a", 0, 0, 0.6952], ["O", "1b", 0, 0.5, 0.2011], ["O", "1c", 0.5, 0, 0.1973], ["O", "1c", 0.5, 0, 0.7908], ["O", "1d", 0.5, 0.5, 0.2954], ["O", "1d", 0.5, 0.5, 0.6774], ["O", "2e", 0.2148, 0, 0.9933], ["O", "2e", 0.3006, 0, 0.495], ["O", "2f", 0.1867, 0.5, 0.4981], ["O", "2f", 0.2879, 0.5, 0.9903], ["O", "4i", 0.2371, 0.2533, 0.7394], ["O", "4i", 0.2565, 0.2499, 0.2505]], "relaxed_in": "r²SCAN+U (U = 1.7 eV on Mn)", "starting_structure": "a calculated one from the Materials Project"}, "ground_state": {"method": "r²SCAN+U", "program": "dft", "energy_above_hull_meV_per_atom": 56, "magnetic_order": "ferrimagnetic", "kind_of_order_is_decided_in_this_method": false}, "notes_on_the_results": {"notes": ["The plasma frequency is 3.22 eV along b, 1.03 along c and 1.02 along a, with a root mean square of 2.04.", "The resistivity times λ is 27.5 × 10⁻¹⁶ Ω m² along b, 179 along a and 191 along c, with a harmonic mean of 63.6.", "The mean plasma frequency is 2.04 eV for the majority spin and 0.00 eV for the minority spin, which add in squares. In these sums the two spins have 0.07 and 0.00 states per eV and atom. With one relaxation time, the current's spin polarisation is 100%, in favour of the majority spin.", "The remaining notes are on the crystal's structure and ground state.", "The magnetic order is undecided, since the lowest states are too close to rank with confidence.", "In its magnetic order, a distortion shifts atoms by up to 0.03 Å, which is averaged out in the structure that is given.", "The crystal comes out as a metal with its U, which suits insulators: a U favours moments, and an order of charges or orbitals that would open a gap can be missed."]}, "run_times": {"this_property": ["r²SCAN+U single point with band energies, 3 runs (39 atoms, 200 k-points, spin-polarised): from 2.7 min (bands at 63 k-points) to 9.7 min (bands at 320 k-points) on 16 vCPUs (AMD EPYC), summing to 17 min.", "BoltzTraP2, band interpolation and Boltzmann transport, 2 runs (39 atoms, 5 bands): 3 s (63 irreducible k-points) and 3 s (144 irreducible k-points) on 4 vCPUs (AMD EPYC).", "Together these used 4.6 vCPU-hours."]}}